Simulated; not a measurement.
{"formula": "YNi4Au3O12", "space_group": "Im-3", "property": "band gap", "method": {"name": "HSE06, without phonons or spin–orbit coupling", "program": "dft", "known_error": "In our tests HSE06 and r²SCAN disagreed on which magnets are half-metals, as on Co₂MnSi and Co₂FeSi, and we have no test of one spin's gap against measurement."}, "notes": ["HSE06 exaggerates a metal's splitting of the spins, and can make a half-metal of one that really has no such gap, or no moments.", "The calculation keeps the crystal's symmetry, so it could miss a gap that needs orbitals or charges to order, or atoms to pair.", "The remaining notes are on the crystal's structure and ground state.", "r²SCAN+U can choose the wrong magnetic order, or give one to a crystal that really has none."], "caution": "Some of these results are doubtful; see the notes after them.", "structure": {"cell": {"a": 7.415}, "sites": [["Y", "2a", 0, 0, 0], ["Ni", "8c", 0.25, 0.25, 0.25], ["Au", "6b", 0, 0.5, 0.5], ["O", "24g", 0, 0.174, 0.2938]], "relaxed_in": "r²SCAN+U (U = 2.4 eV on Ni)", "starting_structure": "a calculated one from the Open Quantum Materials Database"}, "values": {"band_gap_eV": 0.0, "gap_of_one_spin_eV": 3.49, "sizes_of_the_largest_moments_within_atomic_spheres_μB": {"Ni": 1.22}}, "ground_state": {"method": "r²SCAN+U", "program": "dft", "energy_above_hull_meV_per_atom": 0, "band_gap_eV": 0.0, "band_gap_with_spin_orbit_eV": 0.0, "magnetic_order": "ferromagnetic"}, "notes_on_the_results": {"notes": ["Those differ slightly, which adds to the error of any difference between the runs, and can by itself fail a check.", "It is a half-metal in HSE06: the minority spin has a gap of 3.49 eV, with the Fermi level about 1.1 eV above the gap's lower edge.", "In r²SCAN+U it is a half-metal too.", "The remaining notes are on the crystal's structure and ground state.", "The Ni ions lie on a symmetry axis and, by a rough count from the net moment, may have their d level partly filled, and no run started from a Jahn–Teller distortion that alternates from ion to ion. So r²SCAN+U could have missed a gap that needs such a distortion, or an order of the orbitals or charges.", "The crystal comes out as a metal with its U, which suits insulators: a U favours moments, and an order of charges or orbitals that would open a gap can be missed."]}, "run_times": {"this_property": ["HSE06 single point with band energies (20 atoms, 5×5×5 k-mesh, bands at 6 k-points, spin-polarised): 2.2 min on 16 vCPUs (AMD EPYC).", "HSE06 single point with band energies (20 atoms, 5×5×5 k-mesh, bands at 6 k-points, spin-polarised): 73 s on 32 vCPUs (AMD EPYC).", "PBEsol+U single point, 3 runs (20 atoms, 3×3×3 k-mesh, spin-polarised): 7 to 34 s each on 4 vCPUs (AMD EPYC), summing to 48 s.", "PBEsol+U search for the lowest filling of the orbitals (20 atoms, 3×3×3 k-mesh, spin-polarised, light settings): 1.9 min on 4 vCPUs (AMD EPYC).", "PBEsol+U single point, 3 runs (20 atoms, 3×3×3 k-mesh, spin-polarised): 19 s each on 4 vCPUs (AMD EPYC), summing to 57 s.", "Together these used 89 vCPU-minutes."]}}